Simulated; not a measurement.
{"formula": "Cs2TiPo3O12", "space_group": "R-3m", "property": "electric field gradients and quadrupole couplings", "method": {"name": "r²SCAN", "program": "dft", "known_error": "In our tests on 74 crystals, 83 quadrupole couplings of various elements lay typically 10% from the measured ones, and within 25% four times in five, though small ones can be far off."}, "notes": ["The gradients are for atoms at rest. Vzz is the tensor's principal value of largest size. A coupling is the size of eQVzz/h, for the isotope's tabulated quadrupole moment Q (Stone, IAEA, INDC(NDS)-0833, 2021). A site's number counts its element's sites in the structure's order.", "Spin–orbit coupling is left out, which can move the gradients at and beside Po. In our tests it moved some heavy elements' by next to nothing, and Bi's in Bi₂Se₃ by over half.", "We haven't compared a gradient at Po with measurement, so the known error doesn't cover it.", "The remaining notes are on the crystal's structure and ground state.", "Nearly all the compounds of Po from which the hull is built are copies of like elements' compounds, so a missing competing phase is likelier than usual."], "caution": "The crystal's structure or ground state is in some doubt; see the notes after the results.", "values": {"sites": {"Cs": {"Vzz_1e21_V_per_m2": 0.27, "asymmetry": 0.0, "isotope": "133Cs", "quadrupole_coupling_size_MHz": 0.023, "highest_NQR_line_MHz": 0.005}, "Ti": {"Vzz_1e21_V_per_m2": -0.47, "asymmetry": 0.0, "Vzz_axis": "along c", "isotope": "49Ti", "quadrupole_coupling_size_MHz": 2.81, "highest_NQR_line_MHz": 0.602}, "Po": {"Vzz_1e21_V_per_m2": -28.3, "asymmetry": 0.21}, "O1": {"Vzz_1e21_V_per_m2": 14.8, "asymmetry": 0.13, "isotope": "17O", "quadrupole_coupling_size_MHz": 9.16, "highest_NQR_line_MHz": 2.74}, "O2": {"Vzz_1e21_V_per_m2": 13.4, "asymmetry": 0.74, "isotope": "17O", "quadrupole_coupling_size_MHz": 8.3, "highest_NQR_line_MHz": 2.29}}}, "structure": {"cell": {"a": 7.567, "c": 17.956}, "sites": [["Cs", "6c", 0, 0, 0.3683], ["Ti", "3a", 0, 0, 0], ["Po", "9d", 0.5, 0, 0.5], ["O", "18h", 0.1237, 0.8763, 0.9399], ["O", "18h", 0.1321, 0.8679, 0.1971]], "relaxed_in": "r²SCAN", "starting_structure": "a guess, made by putting other elements into another crystal's structure, with its cell estimated from like compounds, by learned potentials and a fit to DFT's volumes"}, "ground_state": {"method": "r²SCAN", "program": "dft", "energy_above_hull_meV_per_atom": 62, "magnetic_order": "none"}, "notes_on_the_results": {"notes": ["The remaining notes are on the crystal's structure and ground state.", "Spin–orbit coupling narrows the gap in r²SCAN little, if at all. In our tests on such compounds of Pb, Bi or Po, that gap was typically 20 to 30% narrower than HSE06's, which may itself be too wide."]}, "run_times": {"this_property": ["r²SCAN single point with electric field gradients (18 atoms, 5×5×5 k-mesh): 31 s on 4 vCPUs (Intel Xeon)."]}}